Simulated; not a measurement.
{"formula": "Sc4NiRu", "space_group": "P4/mmm", "property": "plasma frequency and Fermi velocity", "method": {"name": "r²SCAN", "program": "The DFT code and BoltzTraP2 26.3.1", "known_error": "In our tests on 28 metals, its plasma frequencies missed the measured ones by 13% in the median and were mostly too high, most of all in the magnets Fe and FeSn, at 1.7 and 2.6 times the measured."}, "notes": ["BoltzTraP2 interpolated the bands from 1554 irreducible k-points. The sums over the Fermi surface are at 300 K, without spin–orbit coupling. The plasma frequency is Drude's, unscreened. All electrons are taken to have one mean free path λ, which isn't calculated. Correlations that make electrons heavier are left out.", "These are the figures of the magnetic order that is given, and can change much with that order."], "caution": "The crystal's structure or ground state is in some doubt; see the notes after the results.", "values": {"plasma_frequency_eV": 2.5, "rms_fermi_velocity_1e5_m_per_s": 3.14, "resistivity_times_mean_free_path_1e-16_ohm_m2": 27.2, "lowest_plasma_frequency_eV": 1.96, "highest_plasma_frequency_eV": 2.73, "resistivity_times_mean_free_path_along_best_axis_1e-16_ohm_m2": 23.6, "resistivity_times_mean_free_path_along_worst_axis_1e-16_ohm_m2": 38.9}, "structure": {"cell": {"a": 3.196, "c": 11.513}, "sites": [["Sc", "2g", 0, 0, 0.3671], ["Sc", "2h", 0.5, 0.5, 0.1305], ["Ni", "1a", 0, 0, 0], ["Ru", "1d", 0.5, 0.5, 0.5]], "relaxed_in": "r²SCAN", "starting_structure": "a calculated one from the Alexandria database"}, "ground_state": {"method": "r²SCAN", "program": "dft", "energy_above_hull_meV_per_atom": 37, "magnetic_order": "antiferromagnetic"}, "notes_on_the_results": {"notes": ["The plasma frequency is 2.73 eV in the ab plane and 1.96 along c, with a root mean square of 2.50. On their own k-mesh, these sums have 0.47 states per eV and atom at the Fermi level.", "The resistivity times λ is 23.6 × 10⁻¹⁶ Ω m² in the ab plane and 38.9 along c, with a harmonic mean of 27.2.", "The remaining notes are on the crystal's structure and ground state.", "Only some starts reach its moments, and DFT often gives such a metal moments that the real one lacks, so this one's may not be real."]}, "run_times": {"this_property": ["r²SCAN single point with band energies, 12 runs (12 atoms, 484 k-points, spin-polarised): from 31 s (bands at 55 k-points) to 71 s (bands at 320 k-points) on 16 vCPUs (AMD EPYC), summing to 11 min.", "BoltzTraP2, band interpolation and Boltzmann transport, 5 runs (12 atoms, 16 bands): from 6 s (55 irreducible k-points) to 31 s (1,554 irreducible k-points) on 4 vCPUs (AMD EPYC), summing to 62 s.", "Together these used 3.1 vCPU-hours."]}}